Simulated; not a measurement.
{"material": "amorphous La₀.₆Al₀.₄O₁.₀₉N₀.₂₇ on GaN", "family": "amorphous insulators on GaN and silicon carbide", "design": {"channel": "GaN", "host": "La", "guest": "Al", "share": 0.4, "nitrogen": 0.2}, "what": "one cell of amorphous La₀.₆Al₀.₄O₁.₀₉N₀.₂₇", "formula": "Al18La26N12O48", "method": "Quenched from the melt with the learned potential PET-MAD, which also gave the vibrations, and relaxed with its cell in r²SCAN (our DFT code). The gap with vibrations is from one snapshot, so its difference from the gap at rest is noisy. A gap is at Γ. It passes over one filled level for every 20 anions, and up to as many empty ones that are spread over fewer than ten atoms. The optical permittivity is from r²SCAN in VASP.", "check_against_measurements": {"summary": "Barriers for holes were compared with 18 photoemission values from three groups, mostly of simple oxides on GaN. A change of insulator within one group's values was 0.63 eV off, against 1.03 eV for predicting no change, but among the metal oxides alone it was hardly better than predicting no change. Barriers for electrons failed the same check (1.6 eV off, no better than no change), and oxynitrides, the interface's own dipole and the other properties are unchecked.", "properties": {"barrier for holes": {"bar": "missed, with an error in a change of 0.63 eV, where 0.5 was allowed and predicting no change gives 1.03", "least_change_taken_as_resolved": "0.65 eV"}}, "failed": {"barrier for electrons": "an error in a change of 1.63 eV, against a bar of 0.50 and 1.60 for predicting no change"}}, "known_limit": "Against 12 measured cases on GaN and SiC, ten of this method's conduction edges were within about 0.8 eV, as often high as low. MgO's was about 3 eV too low, and that of an oxide of Al and Ti 1.5 eV too high. So a change in the barrier for electrons between insulators was no better than predicting none.", "caveats": ["By our own rule, a cell is partly crystallised if its cations' strongest Bragg peak is over half a perfect crystal's. Glassy ones have 0.15 to 0.4 of it, and some lie between.", "The hybrid's gaps of these glasses can miss those of real films by about 2 eV either way. Silica's is 9.9 eV against a measured 8.9 (Afanas'ev and Stesmans, 2000), and MgO's barriers on GaN are 2.3 eV for holes and 0.1 for electrons, against a measured 1.2 and 2.8 (Supardan and colleagues, 2019)."], "quench_ps": 14.1, "partly_crystallised": false, "density_g_cm3": 5.226, "optical_permittivity_zz": 4.191, "gap_ev": {"r2scan": 3.129, "hse06": 3.95, "dielectric_dependent_pbe0": 4.59, "dielectric_dependent_pbe0_with_vibrations": 4.178}, "cations": {"Al": {"anions_around": 4.056, "median_bond_angstrom": 1.813}, "La": {"anions_around": 6.538, "median_bond_angstrom": 2.507}}, "largest_force_left_ev_angstrom": 0.041, "structure_from_learned_potential": {"lattice_angstrom": [[11.74, 0.0, 0.0], [0.0, 11.74, 0.0], [0.0, 0.0, 11.74]], "sites_fractional": [["O", 0.1188, 0.817, 0.9354], ["O", 0.3537, 0.2871, 0.5343], ["Al", 0.4392, 0.3831, 0.2207], ["O", 0.197, 0.6554, 0.1821], ["Al", 0.7647, 0.1832, 0.3191], ["La", 0.4296, 0.9452, 0.201], ["O", 0.6045, 0.6368, 0.7275], ["O", 0.2849, 0.0486, 0.8481], ["La", 0.9826, 0.69, 0.8885], ["O", 0.372, 0.7737, 0.7856], ["O", 0.5826, 0.7799, 0.9917], ["La", 0.6964, 0.205, 0.8692], ["La", 0.4457, 0.6953, 0.6048], ["La", 0.1071, 0.6601, 0.4948], ["O", 0.8083, 0.2738, 0.2096], ["La", 0.4878, 0.9176, 0.8839], ["Al", 0.5806, 0.74, 0.1384], ["N", 0.4588, 0.4323, 0.3677], ["La", 0.3515, 0.6199, 0.3114], ["O", 0.1183, 0.7017, 0.6994], ["La", 0.6816, 0.4168, 0.1539], ["La", 0.1573, 0.3508, 0.5107], ["Al", 0.8299, 0.636, 0.1054], ["Al", 0.647, 0.0489, 0.6571], ["O", 0.9505, 0.033, 0.2303], ["La", 0.6552, 0.9133, 0.4126], ["O", 0.1281, 0.0517, 0.0739], ["O", 0.507, 0.2422, 0.938], ["La", 0.8709, 0.988, 0.7553], ["O", 0.3313, 0.9036, 0.0205], ["O", 0.6499, 0.4259, 0.8421], ["La", 0.1076, 0.4753, 0.1427], ["O", 0.493, 0.4717, 0.1069], ["Al", 0.422, 0.981, 0.5255], ["O", 0.1194, 0.3112, 0.0046], ["O", 0.5775, 0.0402, 0.0521], ["La", 0.2323, 0.1693, 0.241], ["Al", 0.6956, 0.6488, 0.3286], ["O", 0.3722, 0.5455, 0.9088], ["O", 0.1622, 0.1947, 0.6496], ["O", 0.704, 0.0576, 0.2795], ["Al", 0.5879, 0.4927, 0.434], ["Al", 0.995, 0.1319, 0.3411], ["N", 0.2963, 0.5309, 0.5576], ["Al", 0.651, 0.4914, 0.699], ["O", 0.0449, 0.9969, 0.6681], ["N", 0.2666, 0.9717, 0.5562], ["Al", 0.927, 0.4704, 0.6261], ["N", 0.3486, 0.1355, 0.0852], ["O", 0.5118, 0.8652, 0.56], ["N", 0.8102, 0.5148, 0.7162], ["N", 0.4611, 0.0219, 0.381], ["La", 0.0704, 0.8768, 0.1876], ["La", 0.2302, 0.5419, 0.7564], ["O", 0.5067, 0.0877, 0.6088], ["O", 0.7173, 0.4962, 0.3563], ["N", 0.0472, 0.261, 0.2623], ["La", 0.194, 0.8766, 0.7521], ["La", 0.3375, 0.3518, 0.9859], ["La", 0.787, 0.7122, 0.6129], ["O", 0.7709, 0.7489, 0.4074], ["O", 0.2657, 0.3383, 0.8051], ["O", 0.1108, 0.1103, 0.4322], ["La", 0.0651, 0.2908, 0.8097], ["Al", 0.8021, 0.4593, 0.8627], ["N", 0.557, 0.4516, 0.5816], ["O", 0.8028, 0.5662, 0.9692], ["O", 0.1278, 0.5661, 0.9555], ["O", 0.2393, 0.9541, 0.277], ["O", 0.3057, 0.7607, 0.4366], ["La", 0.9147, 0.4249, 0.3519], ["O", 0.8379, 0.0762, 0.9577], ["Al", 0.1387, 0.0661, 0.5717], ["Al", 0.2268, 0.8913, 0.4165], ["O", 0.9235, 0.5826, 0.5224], ["Al", 0.5006, 0.1701, 0.0752], ["N", 0.0699, 0.4364, 0.6812], ["Al", 0.8056, 0.2295, 0.5411], ["O", 0.434, 0.7258, 0.1665], ["O", 0.8768, 0.7971, 0.7597], ["O", 0.9003, 0.7669, 0.0815], ["La", 0.3521, 0.1871, 0.7153], ["O", 0.6997, 0.2613, 0.4325], ["O", 0.0889, 0.8307, 0.3928], ["La", 0.7536, 0.9659, 0.111], ["O", 0.903, 0.3441, 0.5433], ["O", 0.2906, 0.3757, 0.1922], ["O", 0.9083, 0.5266, 0.1766], ["N", 0.6879, 0.6343, 0.172], ["La", 0.2761, 0.7074, 0.0104], ["O", 0.6185, 0.8575, 0.2209], ["N", 0.7542, 0.1663, 0.6716], ["Al", 0.2606, 0.0387, 0.9997], ["O", 0.7357, 0.9358, 0.6033], ["O", 0.8673, 0.331, 0.9043], ["Al", 0.4084, 0.4287, 0.5253], ["O", 0.5627, 0.6449, 0.4101], ["O", 0.1001, 0.495, 0.3735], ["N", 0.5359, 0.2604, 0.2013], ["La", 0.9714, 0.1942, 0.0812], ["O", 0.8725, 0.1478, 0.425], ["La", 0.5117, 0.211, 0.4117], ["La", 0.5541, 0.592, 0.9229], ["O", 0.6336, 0.0178, 0.8035]]}, "structure_after_r2scan": {"lattice_angstrom": [[11.913, -0.063, -0.079], [-0.063, 11.983, -0.113], [-0.079, -0.113, 11.206]], "sites_fractional": [["O", 0.1196, 0.8154, 0.9435], ["O", 0.3486, 0.2979, 0.5632], ["Al", 0.4462, 0.3573, 0.2428], ["O", 0.2201, 0.6301, 0.1954], ["Al", 0.696, 0.2139, 0.2324], ["La", 0.4427, 0.9557, 0.222], ["O", 0.608, 0.6437, 0.7159], ["O", 0.2809, 0.0292, 0.8491], ["La", 0.9775, 0.6942, 0.8841], ["O", 0.382, 0.7506, 0.8055], ["O", 0.5988, 0.8002, 0.979], ["La", 0.6841, 0.2072, 0.8369], ["La", 0.4475, 0.7114, 0.593], ["La", 0.1004, 0.6364, 0.4827], ["O", 0.7857, 0.3187, 0.1688], ["La", 0.4723, 0.9295, 0.8652], ["Al", 0.5966, 0.7602, 0.1332], ["N", 0.4684, 0.4202, 0.3861], ["La", 0.3837, 0.609, 0.3022], ["O", 0.1146, 0.6935, 0.6976], ["La", 0.66, 0.4474, 0.1091], ["La", 0.1491, 0.3287, 0.5065], ["Al", 0.8404, 0.6496, 0.1187], ["Al", 0.6247, 0.0091, 0.649], ["O", 0.9499, 0.9924, 0.2819], ["La", 0.7545, 0.9502, 0.3676], ["O", 0.1223, 0.043, 0.0766], ["O", 0.4882, 0.2476, 0.9197], ["La", 0.8739, 0.9992, 0.7091], ["O", 0.3349, 0.9022, 0.0324], ["O", 0.6488, 0.4559, 0.87], ["La", 0.096, 0.4838, 0.1506], ["O", 0.4721, 0.469, 0.1383], ["Al", 0.427, 0.9873, 0.5444], ["O", 0.1001, 0.3106, 0.0317], ["O", 0.5596, 0.0442, 0.0276], ["La", 0.2034, 0.1675, 0.2304], ["Al", 0.6998, 0.6475, 0.3329], ["O", 0.3614, 0.5442, 0.9236], ["O", 0.1515, 0.1833, 0.6668], ["O", 0.7586, 0.0921, 0.1773], ["Al", 0.5948, 0.4873, 0.4469], ["Al", 0.9826, 0.1144, 0.3698], ["N", 0.3142, 0.5507, 0.5594], ["Al", 0.6547, 0.5002, 0.7101], ["O", 0.0557, 0.9749, 0.6534], ["N", 0.2737, 0.966, 0.5574], ["Al", 0.9184, 0.465, 0.6233], ["N", 0.3417, 0.1376, 0.0848], ["O", 0.5115, 0.8951, 0.6343], ["N", 0.8102, 0.5194, 0.7213], ["N", 0.5065, 0.0318, 0.4132], ["La", 0.0666, 0.8764, 0.187], ["La", 0.2237, 0.5385, 0.7573], ["O", 0.4845, 0.0952, 0.6544], ["O", 0.7121, 0.4972, 0.3527], ["N", 0.0004, 0.2403, 0.2799], ["La", 0.1851, 0.8677, 0.7502], ["La", 0.3272, 0.3656, 0.0075], ["La", 0.7818, 0.7159, 0.6077], ["O", 0.7796, 0.7554, 0.3986], ["O", 0.245, 0.3467, 0.8249], ["O", 0.1192, 0.1185, 0.4369], ["La", 0.0536, 0.296, 0.8205], ["Al", 0.8043, 0.466, 0.8716], ["N", 0.5659, 0.4342, 0.5978], ["O", 0.8328, 0.5659, 0.9834], ["O", 0.1195, 0.5713, 0.9579], ["O", 0.2508, 0.9609, 0.2814], ["O", 0.358, 0.7829, 0.415], ["La", 0.8918, 0.4087, 0.3448], ["O", 0.8476, 0.0893, 0.9106], ["Al", 0.1493, 0.0591, 0.5745], ["Al", 0.2454, 0.8811, 0.4138], ["O", 0.9177, 0.5737, 0.516], ["Al", 0.4885, 0.1697, 0.0571], ["N", 0.063, 0.4299, 0.6724], ["Al", 0.7997, 0.2109, 0.5253], ["O", 0.4541, 0.7278, 0.1531], ["O", 0.8769, 0.812, 0.7547], ["O", 0.9007, 0.7784, 0.0783], ["La", 0.3399, 0.1937, 0.7463], ["O", 0.7208, 0.2317, 0.3893], ["O", 0.1177, 0.8068, 0.3892], ["La", 0.7365, 0.957, 0.021], ["O", 0.8784, 0.3359, 0.5462], ["O", 0.2966, 0.346, 0.221], ["O", 0.9242, 0.5626, 0.2074], ["N", 0.6912, 0.647, 0.1683], ["La", 0.2727, 0.7121, 0.0181], ["O", 0.6374, 0.8822, 0.2097], ["N", 0.7042, 0.1568, 0.6371], ["Al", 0.258, 0.0274, 0.0074], ["O", 0.7323, 0.9224, 0.5792], ["O", 0.8524, 0.3305, 0.8954], ["Al", 0.4102, 0.4322, 0.5406], ["O", 0.5769, 0.6388, 0.4302], ["O", 0.0922, 0.4669, 0.3743], ["N", 0.5507, 0.2522, 0.1893], ["La", 0.9325, 0.1952, 0.087], ["O", 0.8882, 0.0991, 0.4891], ["La", 0.5384, 0.2147, 0.4834], ["La", 0.5274, 0.6291, 0.9035], ["O", 0.6539, 0.9993, 0.8069]]}, "run_times": ["r²SCAN and HSE06 on the channel's crystal in our DFT code (4 atoms): 11 s on 16 vCPUs (Intel Xeon).", "melt, quench and vibrations of the glass with PET-MAD, 6 runs (104 atoms): 927 to 2,038 s each on 4 vCPUs (AMD EPYC, Intel Xeon).", "r²SCAN relaxation of the glass in our DFT code, 6 runs (104 atoms): 175 to 790 s each on 16 vCPUs (AMD EPYC, Intel Xeon).", "levels of the glass in our DFT code, once with HSE06 and twice with dielectric-dependent PBE0, 6 runs (104 atoms): 253 to 510 s each on 16 vCPUs (AMD EPYC, Intel Xeon).", "melt and quench of the insulator on the channel with PET-MAD, 10 runs (285 atoms): 691 to 1,553 s each on 16 vCPUs (AMD EPYC, Intel Xeon).", "r²SCAN relaxation of the stack in our DFT code, 10 runs (375 atoms): 500 to 1,918 s each on 16 vCPUs (AMD EPYC, Intel Xeon)."]}